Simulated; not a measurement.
{"formula": "Mg2Ir2Si", "space_group": "Immm", "property": "Mössbauer parameters", "of": {"nucleus": "193Ir"}, "method": {"name": "r²SCAN", "program": "dft", "known_error": "These runs use's own PAW data, which differ from the ground state's."}, "notes": ["Spin–orbit coupling is left out, which can move the gradients at and beside Ir. In our tests it moved some heavy elements' by next to nothing, and Bi's in Bi₂Se₃ by over half."], "structure": {"cell": {"a": 3.659, "b": 5.501, "c": 8.225}, "sites": [["Mg", "4i", 0, 0, 0.2955], ["Ir", "4g", 0, 0.2619, 0], ["Si", "2b", 0, 0.5, 0.5]], "relaxed_in": "r²SCAN", "starting_structure": "a calculated one from the Alexandria database"}, "values": {"sites": {"Ir": {"isomer_shift_mm_per_s": 0.93, "quadrupole_splitting_mm_per_s": -6.25, "Vzz_1e21_V_per_m2": -40.5, "asymmetry": 0.09, "Vzz_axis": "along b"}}}, "ground_state": {"method": "r²SCAN", "program": "dft", "energy_above_hull_meV_per_atom": 12, "magnetic_order": "none"}, "notes_on_the_results": {"notes": ["The parameters are for atoms at rest. Velocities are for the γ ray of 73 keV. The splitting has the sign of eQVzz, for the ground level's tabulated quadrupole moment Q of +751 mb (Stone, IAEA, INDC(NDS)-0833, 2021).", "By Löwdin's projections in the DFT code, Ir's d orbitals hold 8.42 electrons, and dxy + dx²−y² − (dxz + dyz)/2 − dz² is +0.23, with z along the axis of Vzz. These counts move charge from anions to cations, so they compare only between sites with like neighbours, and to about 0.03 electron. A positive imbalance makes Vzz more positive, but uneven p orbitals, which aren't counted, often outweigh it.", "The isomer shift is against Ir metal, from the density at the nucleus by a straight line that is fitted to the measured shifts of 7 sites. So few sites make the known error itself unsure, and five of them are complex ions, which we calculated in salts of our own choice.", "The remaining notes are on the crystal's structure and ground state.", "The crystal lies 12 meV per atom above another structure of this formula, one from our own calculations in space group C2/m."]}, "run_times": {"this_property": ["r²SCAN single point with electric field gradients (5 atoms, 5,184 k-points): 72 s on 4 vCPUs (Intel Xeon).", "r²SCAN single point with electric field gradients on a coarser k-mesh as a check (5 atoms, 2,304 k-points): 38 s on 4 vCPUs (Intel Xeon).", "r²SCAN single point (5 atoms, 1,080 k-points): 15 s on 4 vCPUs (AMD EPYC).", "Together these used 8.3 vCPU-minutes."]}}